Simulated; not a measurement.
{"formula": "Hf2V3Cr", "space_group": "R-3m", "property": "magnetic ordering temperature, exchange couplings and magnons", "method": {"name": "r²SCAN linear response, with a classical Monte Carlo", "program": "The DFT code and UppASD 6.0.2"}, "notes": ["The spins are turned slightly, with all the electrons free to relax, and the energy is mapped on E = −Σ J e·e over pairs of unit vectors, so a positive J favours parallel spins.", "The Curie–Weiss temperature is much rougher than an ordering temperature, and can have the wrong sign where couplings compete.", "A coupling's neighbours are the number of such pairs that an atom of its first site has, on average.", "The values leave out spin–orbit coupling.", "The remaining notes are on the crystal's structure and ground state.", "r²SCAN can give a metal moments that are too large, or that the real one lacks, and can choose the wrong order."], "caution": "Some of these results are doubtful; see the notes after them.", "structure": {"cell": {"a": 5.195, "c": 12.655}, "sites": [["Hf", "6c", 0, 0, 0.3752], ["V", "9d", 0.5, 0, 0.5], ["Cr", "3a", 0, 0, 0]], "relaxed_in": "r²SCAN", "starting_structure": "a calculated one from the Alexandria database"}, "values": {"curie_temperature_K": 544, "mean_field_temperature_K": 959, "curie_weiss_temperature_K": -1360, "model_keeps_the_order": true, "magnon_bandwidth_meV": 520, "spin_wave_stiffness_meV_Å2": 1670, "exchange_stiffness_pJ_per_m": 13, "mean_spins_with_what_they_induce_μB": {"V": 1.22, "Cr": 1.66}, "chief_couplings": [{"pair": "V–Cr", "distance_Å": 2.59, "neighbours": 2, "spins": "opposed", "J_meV": -78.2}, {"pair": "V–Cr", "distance_Å": 4.49, "neighbours": 4, "spins": "opposed", "J_meV": -2.5}, {"pair": "V–V", "distance_Å": 2.6, "neighbours": 4, "spins": "parallel", "J_meV": -24.9}, {"pair": "V–V", "distance_Å": 4.5, "neighbours": 4, "spins": "parallel", "J_meV": 4.1}, {"pair": "V–V", "distance_Å": 5.19, "neighbours": 4, "spins": "parallel", "J_meV": 3.6}, {"pair": "V–V", "distance_Å": 5.19, "neighbours": 2, "spins": "parallel", "J_meV": 1.2}, {"pair": "Cr–Cr", "distance_Å": 5.18, "neighbours": 6, "spins": "parallel", "J_meV": -12.6}, {"pair": "Cr–Cr", "distance_Å": 5.19, "neighbours": 6, "spins": "parallel", "J_meV": 4.6}]}, "ground_state": {"method": "r²SCAN", "program": "dft", "energy_above_hull_meV_per_atom": null, "magnetic_order": "ferrimagnetic"}, "notes_on_the_results": {"notes": ["In this calculation it is a metal. The moment on Hf (0.31 μB) counts as induced, and not as a spin. Induced moments are by Hirshfeld's partitioning.", "All of one atom's couplings add up to: V +108, Cr +481 meV. In such a sum each counts as positive where it favours this order. The model fades them out between 12 and 24 Å, and each sum is of the faded ones, though the chief couplings are given whole. In the model, parallel spins lie 262 meV per spin above this order, with the structure held.", "In the model this order is stable against every small turn, so no spiral, canting or other order lies lower.", "Couplings that oppose this order cancel 40% of those that favour it. The Monte Carlo's figure is sensitive to errors in that share. In a ferrimagnet the Curie–Weiss temperature describes only the susceptibility far above the transition, and says little about the transition itself.", "The magnons are from linear spin-wave theory without anisotropy. Their stiffness is the geometric mean of three principal values that run from 1500 to 2100 meV Å². The higher magnons would be broadened by the electrons' spin flips.", "The response is on a k-mesh of 1,024 points, with a smearing of 0.1 eV.", "A metal's distant couplings converge slowly. In our test on 142 metals of up to 16 atoms, by the force theorem, a k-mesh 1.5 times as fine, with the couplings faded out by 36 Å, changed the mean-field temperature by a median 1%. It changed those stiffnesses and magnon speeds that we would give as values by a median 3%, and one in ten by over 14%, and it reversed the order's stability against small turns in 9 of the metals.", "The remaining notes are on the crystal's structure and ground state.", "The energy above the hull isn't given, since it didn't pass our checks."]}, "run_times": {"this_property": ["r²SCAN single point (6 atoms, 196 k-points, spin-polarised, light settings): 7 s on 4 vCPUs (AMD EPYC).", "r²SCAN single point with exchange couplings (6 atoms, 1,024 k-points, spin-polarised): 11 min on 8 vCPUs (Intel Xeon).", "UppASD, classical Heisenberg Monte Carlo temperature scan with the model's ground state and spin waves (4 spins and 4,744 couplings per cell, supercells of some thousands of spins): 6.8 min on 4 vCPUs (AMD EPYC).", "Together these used 1.9 vCPU-hours."]}}